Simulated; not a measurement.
{"material": "amorphous SiO₂/largely crystalline HfO₂ with an oxide layer of 75% Be and 25% Ca", "family": "dipole layers between amorphous silica and largely crystalline hafnia", "design": {"dopant": "Be", "codopant": "Ca", "share": 25}, "added_cations_1e14_per_cm2": {"Be": 5.44, "Ca": 1.81}, "method": "Learned potentials made this structure. NEP89 quenched the two films, and PET-MAD relaxed them, and then, with every mass set to 25 u, melted the middle of the stack at 5000 K, held it at 3200 K for 4.5 ps, cooled it to 1400 K in 9 ps and then to 100 K, and relaxed it. r²SCAN at 500 eV (PAW, Γ point, dipole correction) then relaxed it for up to 12 steps, towards 0.12 eV/Å. Atoms tagged 0 stayed where the potentials put them, and those tagged 2 moved as one body. The undoped stacks' and crystalline oxides' values were calculated beforehand in the DFT code, with the same PAW files. A threshold shift is the vacuum step of a blank, which is the same stack with a layer of HfO₂, less this stack's.", "check_against_measurements": "This method missed its check: for six elements, differences between mean shifts were 0.32 V off, where 0.25 was allowed and predicting no change gives 0.44. That supports a large change's direction, and not its size. The other quantities are unchecked. No measured shift was compared for Be. No measured shift was compared for Ca.", "limits": "There is no silicon channel, gate metal or fixed charge, and the layer was put at the interface by hand. The potentials have no explicit long-range electrostatics. PET-MAD's energies favour large dipoles more than r²SCAN's do, so it probably exaggerates differences between layers. The slab's free faces can set its gap. The melt's height is fixed by an assumed volume for each oxide, which the added thickness mostly repeats.", "note": "This is one small glass. Its step scatters from glass to glass by 0.6 to 1.2 V, depending on the layer, so only the mean of many is a prediction. A state's shares are as the DFT code divides it among the atoms, and another division would give other shares.", "zero_of_the_shifts": "The blank only adds HfO₂ to HfO₂, which should shift nothing, yet its vacuum step lies 0.26 ± 0.05 V from that of the stack with no layer, for an unknown cause. So the zero of these shifts is unsure by about that much, and those from the blank were mostly more negative than the measured ones. This layer's mean shift is negative from the blank and positive from the stack with no layer, so the calculation doesn't show which way it moves a threshold.", "threshold_shift_of_all_cells_V": {"mean": -0.222, "standard_error": 0.069, "cells": 128, "mean_from_the_stack_with_no_layer": 0.042}, "r2SCAN": {"vacuum_step_hafnia_less_silica_eV": -2.071, "slab_gap_eV": 4.138, "highest_filled_state_shares": {"O": 0.95, "Si": 0.03, "Hf": 0.0, "Be": 0.01, "Ca": 0.0}, "lowest_empty_state_shares": {"O": 0.39, "Si": 0.0, "Hf": 0.6, "Be": 0.0, "Ca": 0.01}, "threshold_shift_V": 0.143, "largest_force_left_eV_per_angstrom": 0.06, "dopants": {"Be": {"effective_coordination_number": 2.91, "oxygen_bond_angstrom": 1.571, "share_of_its_oxygens_on_Si": 0.61, "share_of_its_oxygens_on_Hf": 0.61}, "Ca": {"effective_coordination_number": 4.5, "oxygen_bond_angstrom": 2.362, "share_of_its_oxygens_on_Si": 0.3, "share_of_its_oxygens_on_Hf": 0.9}}, "Si_O_Si_bridges": 38, "oxygens_on_one_Si": 20, "O_O_bonds": 0}, "structure_from_the_learned_potentials": {"cell_angstrom": [10.5, 10.5, 28.0], "elements": "O O O O Si O O Si Si Si O O Si O O O O Si Si O O O O O Si Si O Si O O O O O Si Si Si O Si Si Si Si O O O O O O Si O O O O O O O O O O Si Si Si O O Si O O Si O O O Si O O O O O Hf O O Hf O O O O Hf O O O O O O O Hf O Hf O Hf O O Hf O O Hf Hf Hf Hf O Hf Hf O O Hf O O Hf O O O O O O Hf Hf O Hf O O O O O Hf Hf Hf O O Hf O Hf O O Hf O O O O Be O O Be Ca Be O Be Ca O Be Be O O O", "tags": "1011010000011000100100010110010101111111100011011001010111101110100100012111122221221221111122111222111211122112121221212111211212122222122112221111111111111111", "positions_angstrom": [[1.413, 5.862, 10.836], [8.428, 9.501, 7.55], [1.255, 2.44, 9.695], [8.729, 2.448, 16.761], [6.46, 1.243, 6.074], [6.105, 9.617, 12.327], [7.334, 5.438, 5.791], [0.918, 10.482, 6.588], [5.293, 10.36, 8.318], [8.407, 6.592, 6.249], [3.147, 2.494, 6.157], [7.6, 3.655, 10.951], [5.964, 9.108, 10.804], [2.041, 4.934, 6.127], [6.105, 4.55, 8.04], [6.341, 0.931, 7.666], [5.138, 10.228, 9.921], [0.314, 2.493, 8.4], [7.405, 8.448, 8.246], [1.931, 9.708, 10.264], [0.814, 1.424, 7.31], [8.409, 8.034, 5.418], [5.873, 8.886, 7.857], [4.542, 5.269, 10.159], [0.693, 5.272, 6.995], [6.439, 1.678, 13.822], [6.083, 1.826, 12.231], [3.574, 0.929, 6.202], [9.287, 2.164, 8.794], [5.345, 2.777, 9.863], [3.861, 0.274, 7.678], [5.172, 0.826, 14.506], [2.281, 0.068, 5.69], [0.602, 9.347, 9.384], [1.636, 4.916, 12.124], [8.214, 5.168, 10.8], [5.659, 5.613, 12.512], [0.403, 6.305, 9.667], [9.053, 1.178, 10.068], [6.88, 6.716, 15.909], [2.048, 9.982, 11.876], [7.872, 6.982, 7.741], [10.147, 10.115, 5.639], [5.003, 0.852, 5.404], [1.418, 1.015, 12.084], [0.04, 7.875, 9.834], [0.218, 3.897, 7.659], [6.609, 2.345, 10.795], [1.21, 8.728, 12.56], [9.927, 5.966, 6.224], [1.153, 6.205, 8.222], [5.075, 7.729, 10.891], [7.592, 0.254, 5.413], [10.142, 2.154, 13.941], [3.555, 4.084, 8.167], [7.329, 8.717, 9.902], [9.035, 4.423, 14.907], [7.429, 1.111, 10.146], [10.284, 3.764, 14.096], [6.264, 4.364, 6.409], [5.545, 6.196, 11.006], [9.87, 10.303, 9.801], [9.532, 5.418, 9.882], [4.898, 4.13, 9.081], [9.467, 1.705, 11.51], [6.743, 2.852, 5.959], [3.355, 4.049, 6.542], [2.407, 3.557, 11.87], [0.94, 9.397, 7.792], [4.732, 4.597, 5.853], [8.635, 9.6, 5.941], [8.458, 5.687, 12.328], [4.719, 9.682, 20.781], [8.502, 9.721, 16.68], [8.219, 6.489, 16.838], [5.799, 2.679, 17.365], [9.66, 4.488, 16.986], [7.488, 0.935, 22.541], [2.19, 9.68, 20.575], [0.948, 2.682, 22.163], [7.487, 7.938, 22.552], [10.381, 6.988, 14.864], [7.487, 4.431, 22.547], [5.044, 4.436, 22.589], [1.666, 9.71, 15.58], [5.044, 7.93, 22.592], [4.723, 2.684, 20.776], [9.126, 8.151, 18.824], [8.356, 0.893, 18.968], [10.203, 9.585, 14.868], [3.51, 4.27, 18.872], [3.453, 9.989, 12.652], [6.192, 2.683, 22.17], [9.966, 9.681, 20.784], [1.718, 6.12, 15.408], [0.16, 4.451, 12.706], [7.549, 2.62, 18.4], [5.046, 0.934, 22.592], [7.439, 6.191, 20.592], [6.191, 9.682, 22.173], [6.551, 3.199, 14.284], [6.0, 5.309, 18.408], [9.288, 0.829, 15.493], [0.942, 6.183, 22.166], [2.372, 2.739, 18.532], [4.552, 1.131, 16.719], [3.525, 9.915, 16.46], [3.604, 7.932, 21.06], [6.187, 6.183, 22.173], [8.722, 4.242, 18.756], [1.037, 1.152, 15.898], [8.852, 7.934, 21.074], [0.735, 3.252, 17.518], [7.437, 9.684, 20.588], [4.754, 4.568, 17.169], [4.721, 6.184, 20.773], [10.3, 4.436, 22.594], [6.272, 7.965, 18.885], [2.241, 7.936, 22.539], [3.535, 1.148, 18.671], [9.968, 6.186, 20.78], [7.073, 5.042, 13.742], [7.637, 9.488, 18.51], [0.938, 8.743, 17.096], [3.607, 4.434, 21.058], [7.776, 0.864, 14.269], [3.178, 2.728, 16.545], [2.194, 2.685, 20.575], [3.398, 7.888, 18.936], [2.241, 4.429, 22.532], [4.689, 8.62, 17.702], [3.609, 0.933, 21.058], [8.855, 4.434, 21.072], [10.301, 0.934, 22.592], [9.97, 2.686, 20.78], [0.946, 9.68, 22.165], [6.136, 5.274, 15.674], [8.858, 0.934, 21.07], [2.241, 0.93, 22.529], [2.138, 6.027, 13.273], [9.671, 7.976, 16.464], [2.191, 6.189, 20.579], [10.298, 7.931, 22.596], [7.443, 2.688, 20.586], [1.045, 4.022, 15.162], [1.818, 2.37, 11.083], [5.827, 10.358, 17.736], [2.409, 7.965, 14.77], [1.514, 2.682, 16.075], [1.168, 7.43, 18.933], [4.889, 10.226, 13.089], [0.411, 6.079, 17.17], [0.0, 1.528, 12.518], [9.31, 7.78, 13.075], [5.758, 7.774, 16.296], [6.478, 6.455, 19.27], [2.053, 7.658, 13.291], [6.993, 6.071, 10.259], [7.505, 7.002, 14.433], [3.324, 5.758, 16.459]]}, "structure_after_r2SCAN": {"cell_angstrom": [10.5, 10.5, 28.0], "elements": "O O O O Si O O Si Si Si O O Si O O O O Si Si O O O O O Si Si O Si O O O O O Si Si Si O Si Si Si Si O O O O O O Si O O O O O O O O O O Si Si Si O O Si O O Si O O O Si O O O O O Hf O O Hf O O O O Hf O O O O O O O Hf O Hf O Hf O O Hf O O Hf Hf Hf Hf O Hf Hf O O Hf O O Hf O O O O O O Hf Hf O Hf O O O O O Hf Hf Hf O O Hf O Hf O O Hf O O O O Be O O Be Ca Be O Be Ca O Be Be O O O", "tags": "1011010000011000100100010110010101111111100011011001010111101110100100012111122221221221111122111222111211122112121221212111211212122222122112221111111111111111", "positions_angstrom": [[1.564, 5.974, 10.76], [8.428, 9.501, 7.55], [1.273, 2.495, 9.678], [9.056, 2.67, 16.633], [6.46, 1.243, 6.074], [6.197, 9.706, 12.289], [7.334, 5.438, 5.791], [0.918, 10.482, 6.588], [5.293, 10.36, 8.318], [8.407, 6.592, 6.249], [3.147, 2.494, 6.157], [7.666, 3.696, 10.858], [6.017, 9.139, 10.798], [2.041, 4.934, 6.127], [6.105, 4.55, 8.04], [6.341, 0.931, 7.666], [5.154, 10.232, 9.92], [0.314, 2.493, 8.4], [7.405, 8.448, 8.246], [2.015, 9.834, 10.198], [0.814, 1.424, 7.31], [8.409, 8.034, 5.418], [5.873, 8.886, 7.857], [4.6, 5.292, 10.163], [0.693, 5.272, 6.995], [6.679, 1.818, 13.786], [6.191, 1.917, 12.231], [3.574, 0.929, 6.202], [9.287, 2.164, 8.794], [5.354, 2.787, 9.874], [3.861, 0.274, 7.678], [5.409, 0.998, 14.488], [2.281, 0.068, 5.69], [0.658, 9.398, 9.39], [1.878, 5.046, 12.031], [8.283, 5.205, 10.714], [5.802, 5.659, 12.499], [0.466, 6.36, 9.659], [9.07, 1.187, 10.073], [7.21, 6.971, 15.753], [2.186, 10.141, 11.802], [7.872, 6.982, 7.741], [10.147, 10.115, 5.639], [5.003, 0.852, 5.404], [1.51, 1.148, 12.009], [0.117, 7.928, 9.892], [0.218, 3.897, 7.659], [6.664, 2.392, 10.756], [1.438, 8.834, 12.475], [9.927, 5.966, 6.224], [1.153, 6.205, 8.222], [5.136, 7.756, 10.93], [7.592, 0.254, 5.413], [10.354, 2.362, 13.835], [3.555, 4.084, 8.167], [7.363, 8.736, 9.89], [9.305, 4.642, 14.826], [7.448, 1.121, 10.139], [10.536, 3.96, 14.018], [6.264, 4.364, 6.409], [5.622, 6.222, 10.99], [9.91, 10.323, 9.825], [9.614, 5.456, 9.826], [4.898, 4.13, 9.081], [9.479, 1.723, 11.516], [6.743, 2.852, 5.959], [3.355, 4.049, 6.542], [2.595, 3.66, 11.757], [0.94, 9.397, 7.792], [4.732, 4.597, 5.853], [8.635, 9.6, 5.941], [8.613, 5.727, 12.22], [5.08, 9.946, 20.644], [8.847, 9.941, 16.56], [8.534, 6.781, 16.701], [6.13, 2.906, 17.247], [10.008, 4.713, 16.86], [7.849, 1.2, 22.404], [2.551, 9.945, 20.438], [1.309, 2.947, 22.026], [7.849, 8.203, 22.416], [10.717, 7.161, 14.706], [7.849, 4.696, 22.41], [5.406, 4.701, 22.453], [2.015, 9.928, 15.39], [5.406, 8.195, 22.455], [5.084, 2.949, 20.639], [9.47, 8.404, 18.729], [8.708, 1.145, 18.838], [10.53, 9.787, 14.733], [3.856, 4.509, 18.748], [3.575, 10.253, 12.62], [6.554, 2.947, 22.033], [10.328, 9.946, 20.647], [2.068, 6.303, 15.29], [0.399, 4.648, 12.634], [7.895, 2.863, 18.267], [5.407, 1.199, 22.455], [7.8, 6.456, 20.455], [6.553, 9.946, 22.036], [6.814, 3.342, 14.235], [6.37, 5.536, 18.308], [9.592, 1.022, 15.391], [1.304, 6.447, 22.029], [2.709, 2.981, 18.406], [4.87, 1.35, 16.623], [3.818, 10.143, 16.372], [3.966, 8.197, 20.924], [6.548, 6.448, 22.036], [9.072, 4.485, 18.621], [1.336, 1.36, 15.759], [9.213, 8.199, 20.937], [1.057, 3.468, 17.413], [7.799, 9.948, 20.451], [5.118, 4.791, 17.082], [5.083, 6.449, 20.636], [10.661, 4.701, 22.457], [6.625, 8.203, 18.737], [2.602, 8.2, 22.402], [3.881, 1.395, 18.591], [10.329, 6.451, 20.643], [7.292, 5.179, 13.678], [7.987, 9.73, 18.381], [1.292, 8.952, 16.909], [3.969, 4.698, 20.921], [8.024, 1.022, 14.219], [3.472, 2.922, 16.428], [2.556, 2.95, 20.438], [3.752, 8.134, 18.8], [2.602, 4.694, 22.395], [5.035, 8.853, 17.554], [3.971, 1.197, 20.921], [9.217, 4.699, 20.936], [10.662, 1.199, 22.456], [10.332, 2.951, 20.643], [1.308, 9.945, 22.028], [6.46, 5.517, 15.591], [9.219, 1.198, 20.933], [2.602, 1.195, 22.392], [2.447, 6.158, 13.142], [10.021, 8.202, 16.271], [2.553, 6.454, 20.442], [10.66, 8.195, 22.46], [7.804, 2.953, 20.449], [1.312, 4.206, 15.063], [1.934, 2.482, 11.013], [6.166, 10.587, 17.616], [2.743, 8.134, 14.628], [1.821, 2.871, 15.971], [1.522, 7.697, 18.778], [5.046, 10.437, 13.002], [0.753, 6.31, 17.031], [0.1, 1.665, 12.438], [9.633, 7.817, 12.867], [6.072, 8.024, 16.117], [6.88, 6.708, 19.117], [2.339, 7.789, 13.171], [7.051, 6.112, 10.212], [7.818, 7.188, 14.265], [3.671, 5.945, 16.328]]}, "run_times": ["melt and quench of 2 cells with the learned potential PET-MAD, 64 runs (160 atoms): 3,147 to 11,234 s each on 4 vCPUs (AMD EPYC, Intel Xeon).", "r²SCAN relaxation, 128 runs (160 atoms): 100 to 1,109 s each on 16 vCPUs (AMD EPYC, Intel Xeon).", "HSE06 single point, 4 runs (160 atoms): 388 to 697 s each on 16 vCPUs (AMD EPYC, Intel Xeon)."]}